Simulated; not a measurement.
{"formula": "HfO2", "space_group": "Pnma", "property": "point defect", "of": {"defect": "interstitial O"}, "method": {"name": "HSE06 supercell at one k-point, with the atoms held where r²SCAN left them after a search in PBEsol, and corrected for its size", "program": "VASP 6.6.1, with our DFT code for the band gap and the permittivities, and pydefect 0.10.1 for the correction"}, "notes": ["Charges from +2 to −2 were calculated, in a supercell of 96 atoms whose images lie 10.8 Å apart. There, at one mean-value k-point, away from Γ, VASP relaxed 19 defect structures with PBEsol, and then, with r²SCAN, the best at each charge that the defect held. A relaxation stops, often at its first step in the second functional, once it is predicted to gain under 4 meV more in the first or 8 meV in the second, and that gain is counted. One that runs out of steps may have up to 50 meV left. The size correction (after Kumagai and Oba) uses a static permittivity of 25 to 27 by axis.", "Only its likeliest places were calculated, so a lower one may have been missed. Only the nearest neighbours are listed, so longer bonds may be left out.", "The remaining notes are on the crystal's structure and ground state.", "The gap in r²SCAN is typically 20 to 30% too narrow, by our tests."], "caution": "Some of these results are doubtful; see the notes after them.", "values": {"host_band_gap_eV": 4.98, "stable_charges": [2, 0, -2], "further_charges_may_be_stable": true, "transition_levels": [{"charges": "+2/0", "above_valence_band_eV": 0.7, "below_conduction_band_eV": 4.28}, {"charges": "0/-2", "above_valence_band_eV": 3.4, "below_conduction_band_eV": 1.58}]}, "structure": {"cell": {"a": 5.541, "b": 3.317, "c": 6.468}, "sites": [["Hf", "4c", 0.2479, 0.25, 0.109], ["O", "4c", 0.3602, 0.25, 0.4244], ["O", "4c", 0.4775, 0.25, 0.8404]], "relaxed_in": "r²SCAN", "starting_structure": "a calculated one from the Materials Project"}, "ground_state": {"method": "r²SCAN", "program": "our DFT code", "energy_above_hull_meV_per_atom": 116, "magnetic_order": "none"}, "notes_on_the_results": {"notes": ["VASP then ran HSE06 on six of the defect's structures and on the perfect cell, with the atoms held. Those are the states that were stable in r²SCAN or might become so, and the hybrid hasn't tested any other charge. The valence-band top is the perfect cell's highest level, moved by r²SCAN's step from its k-point to the true top, and the gap of 5.0 eV is HSE06's by our DFT code. These values leave out spin–orbit coupling, which narrows the ground state's gap by 0.05 eV.", "As the Fermi level rises through the gap, the defect's charge goes from +2 to 0, then −2. (+2/0) lies 0.70 eV above the valence-band top and 4.28 eV below the conduction-band bottom. It takes more than one electron at once, but there the charge +1 lies 0.05 eV higher, so near that a negative U isn't shown. (0/−2) lies 3.40 eV above the valence-band top and 1.58 eV below the conduction-band bottom. It takes more than one electron at once (negative U), and there the charge −1 lies 0.27 eV higher.", "Counting from the valence-band top, the study from r²SCAN's energies, in the same gap, has (+2/+1) at 0.38 eV; (+1/0) at 0.87 eV; (0/−2) at 3.34 eV.", "At a charge of −2, it has 4 Hf at 2.00 to 2.26 Å and 4 O at 2.04 to 2.26 Å. At a charge of 0, it has 1 O at 1.43 Å. At a charge of +2, it has 1 O at 1.49 Å, and one O atom has moved 1.0 Å away from it.", "At a charge of +1, HSE06 leaves a force of 1.7 eV/Å, net of any in the perfect cell, on an atom of a localised state that misses being stable by 0.05 eV, so that state might gain up to some tenths of an eV by relaxing.", "HSE06 often makes so wide a gap too narrow, by a few tenths of an eV or, in the widest, by over 2 eV, so levels may lie further from one edge or both than is given, and one just inside the true gap may be missed.", "The remaining notes are on the crystal's structure and ground state.", "The crystal lies 116 meV per atom above another structure of this formula, a measured one (COD 1528988) in space group P2_1/c."], "on_the_method": {"known_error": "This sort of defect wasn't checked systematically, but donors' levels deeper than 0.1 eV were 0.3 eV from measured ones on average, and anion vacancies' 0.5 eV."}}, "run_times": {"this_property": ["Our DFT code, r²SCAN single point (12 atoms, 72 k-points): 4 s on 4 vCPUs (Intel Xeon 6975P-C).", "Our DFT code, HSE06 single point (12 atoms, 54 k-points): 21 s on 16 vCPUs (AMD EPYC).", "Our DFT code, r²SCAN single point with band energies (12 atoms, 250 k-points, bands at 4 k-points): 8 s on 4 vCPUs (AMD EPYC 9R45).", "Our DFT code, r²SCAN DFPT Γ-point phonons, permittivity and Born charges with their ground state (12 atoms, 72 k-points, further k-points of its own for the field's response): 21 s on 16 vCPUs (AMD EPYC).", "pydefect, finite-size charge corrections, 29 runs: 2 to 3 s each on 4 vCPUs, summing to 62 s.", "Its runs, timed or not, include those on the perfect crystal, and the semilocal search for the defect's structures."]}}